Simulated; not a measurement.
{"formula": "BaSiN2", "space_group": "Cmce", "property": "Seebeck coefficient against doping and temperature", "of": {"carriers": "electrons"}, "method": {"name": "Boltzmann equation at a constant relaxation time, on r²SCAN's bands with spin–orbit coupling", "program": "The DFT code and BoltzTraP2 26.3.1"}, "notes": ["BoltzTraP2 interpolated the bands from 240 k-points that symmetry leaves distinct, and misses further points near the edges by about 3 meV.", "Each mass is that of one parabolic band with as many electrons and the same conductivity or Seebeck coefficient.", "The values without an axis are for grains of all orientations side by side.", "While one sign of carrier conducts, the coefficient depends on how the relaxation time changes with energy, and not on its length. The second set of values has scattering in proportion to the density of states, which in doped crystals missed measurements by more, nearly always falling short, and sometimes had the wrong sign.", "Doping only moves the Fermi level in the static crystal's bands, which is crude at 10²¹ per cm³. Phonon drag and polarons are left out, and whether the crystal can be so doped or so heated isn't calculated.", "The remaining notes are on the crystal's structure and ground state.", "The gap in r²SCAN is typically 20 to 30% too narrow, by our tests."], "caution": "Some of these results are doubtful; see the notes after them.", "structure": {"cell": {"a": 5.612, "b": 11.447, "c": 7.594}, "sites": [["Ba", "8f", 0, 0.1639, 0.0639], ["Si", "8f", 0, 0.0487, 0.6402], ["N", "8e", 0.25, 0.4045, 0.25], ["N", "8f", 0, 0.1012, 0.4201]], "relaxed_in": "r²SCAN", "starting_structure": "a measured one from the Crystallography Open Database"}, "values": {"net_doping_per_cm3": [1e+18, 1e+19, 1e+20, 1e+21], "seebeck_coefficient_microvolt_per_K": {"300 K": [-622, -425, -237, -92], "600 K": [-724, -526, -330, -149], "900 K": [-772, -574, -377, -186]}, "seebeck_coefficient_with_scattering_by_density_of_states_microvolt_per_K": {"300 K": [-542, -345, -160, -53], "600 K": [-652, -454, -260, -98], "900 K": [-711, -513, -317, -134]}, "seebeck_coefficient_by_axis_microvolt_per_K": {"a": {"300 K": [-635, -438, -250, -96], "600 K": [-729, -531, -334, -147], "900 K": [-771, -572, -374, -180]}, "b": {"300 K": [-616, -418, -230, -89], "600 K": [-720, -522, -327, -149], "900 K": [-776, -578, -381, -193]}, "c": {"300 K": [-616, -419, -231, -91], "600 K": [-722, -524, -328, -150], "900 K": [-772, -573, -376, -186]}}, "conductivity_over_relaxation_time_1e18_per_ohm_m_s": {"300 K": [0.029, 0.29, 2.8, 23], "600 K": [0.024, 0.24, 2.3, 21], "900 K": [0.02, 0.2, 1.9, 18]}, "conductivity_over_relaxation_time_by_axis_1e18_per_ohm_m_s": {"a": {"300 K": [0.026, 0.26, 2.6, 25], "600 K": [0.024, 0.24, 2.3, 22], "900 K": [0.02, 0.2, 2.0, 18]}, "b": {"300 K": [0.024, 0.24, 2.3, 18], "600 K": [0.019, 0.19, 1.9, 16], "900 K": [0.016, 0.16, 1.6, 14]}, "c": {"300 K": [0.035, 0.35, 3.4, 27], "600 K": [0.028, 0.28, 2.7, 24], "900 K": [0.023, 0.23, 2.3, 21]}}, "fermi_level_above_the_conduction_band_bottom_eV": {"300 K": [-0.12, -0.06, 0.01, 0.11], "600 K": [-0.31, -0.19, -0.06, 0.09], "900 K": [-0.52, -0.34, -0.16, 0.05]}, "conductivity_mass_in_electron_masses": {"300 K": [0.98, 0.99, 1.0, 1.2], "600 K": [1.2, 1.2, 1.2, 1.4], "900 K": [1.4, 1.4, 1.5, 1.6]}, "seebeck_mass_in_electron_masses": {"300 K": [2.7, 2.7, 2.8, 3.3], "600 K": [3.0, 3.0, 3.0, 3.0], "900 K": [2.9, 2.9, 2.9, 2.8]}, "highest_power_factor_over_relaxation_time_1e10_W_per_m_K2_s": {"300 K": 21, "600 K": 46, "900 K": 61}, "doping_at_that_power_factor_per_cm3": {"300 K": 5e+20, "600 K": 8e+20, "900 K": 1e+21}, "seebeck_coefficient_at_that_power_factor_microvolt_per_K": {"300 K": -127, "600 K": -163, "900 K": -186}, "gap_of_these_bands_eV": 3.42}, "ground_state": {"method": "r²SCAN", "program": "dft", "energy_above_hull_meV_per_atom": 0, "magnetic_order": "none"}, "notes_on_the_results": {"notes": ["The bands have a gap of 3.42 eV, against a gap of 3.42 eV without spin–orbit coupling.", "Within 0.3 eV of their bottom, the conduction bands have minima at a point near k = (0.21, 0.49, 0) (4 valleys), at a point near k = (0.25, 1, 0.13) (2 valleys, 0.06 eV higher) and at a point near k = (0, 0.42, 0) (2 valleys, 0.25 eV higher). Here k is in the reciprocal axes of the conventional cell. Valleys with a barrier of under 15 meV between them count as one.", "The highest power factor is sought among the dopings of 10¹⁷ to 10²¹ per cm³ that give the coefficient the carriers' own sign, and leave the Fermi level within 0.5 eV of the gap. At 900 K it is still rising at one of those limits."], "on_the_method": {"known_error": "In our only tests with gaps over 1 eV in r²SCAN, on three oxides and TiCoSb, whose gaps reach 2.2 eV, it fell short of all 14 measured coefficients, typically by a third."}}, "run_times": {"this_property": ["r²SCAN+SOC single point with band energies, 3 runs (16 atoms, 45 k-points): from 18 s (bands at 37 k-points) to 47 s (bands at 160 k-points) on 16 vCPUs (AMD EPYC), summing to 91 s.", "BoltzTraP2, band interpolation and Boltzmann transport (16 atoms, 15 bands, 240 irreducible k-points): 7 s on 4 vCPUs (AMD EPYC).", "BoltzTraP2, band interpolation and search for valleys (16 atoms, 15 bands, 240 irreducible k-points): 3 s on 4 vCPUs (AMD EPYC).", "Together these used 25 vCPU-minutes."]}}